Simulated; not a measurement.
{"formula": "Ca2SnO2S2", "space_group": "C2/m", "property": "spin–orbit splittings at the band edges", "method": {"name": "r²SCAN with spin–orbit coupling", "program": "dft", "known_error": "In our tests on 11 semiconductors with no atom heavier than tellurium, r²SCAN's split-off energies were typically 5% under the measured ones (in Carrier and Wei, arXiv:cond-mat/0403409), while its gaps are usually too narrow, and its spin splittings have had only one test against measurement (Sakano et al., arXiv:1205.3005)."}, "notes": ["The bands, and so the gap, were made self-consistent with spin–orbit coupling, with no atom moved.", "The crystal has an inversion, which with time reversal keeps every level twofold, so no band's spins are split.", "Coordinates of k are in the reciprocal axes of the conventional cell.", "The remaining notes are on the crystal's structure and ground state.", "The gap in r²SCAN is typically 20 to 30% too narrow, by our tests."], "structure": {"cell": {"a": 11.977, "b": 3.708, "c": 6.76, "beta": 122.36}, "sites": [["Ca", "4i", 0.1956, 0, 0.7405], ["Sn", "2a", 0, 0, 0], ["O", "4i", 0.1849, 0, 0.0724], ["S", "4i", 0.436, 0, 0.6849]], "relaxed_in": "r²SCAN", "starting_structure": "a calculated one from the Alexandria database"}, "values": {"r²SCAN_gap_without_the_coupling_eV": 2.76, "r²SCAN_gap_with_the_coupling_eV": 2.76, "valence_top_at": "near k = (0, 0.46, 0)", "conduction_bottom_at": "zone-boundary point k = (0.5, 0.5, 0)", "valence_spin_splitting_meV": 0, "valence_spin_splitting_coefficient_α_eV_Å": 0, "conduction_spin_splitting_meV": 0, "conduction_spin_splitting_coefficient_α_eV_Å": 0}, "ground_state": {"method": "r²SCAN", "program": "dft", "energy_above_hull_meV_per_atom": 64, "magnetic_order": "none"}, "notes_on_the_results": {"notes": ["Without the coupling, neither edge is a threefold level that lies clear of the other bands, so no split-off energy is given."]}, "run_times": {"this_property": ["r²SCAN+SOC single point with band energies (7 atoms, 72 k-points, with a search for the band edges over many further k-points): 11 s on 16 vCPUs (AMD EPYC)."]}}